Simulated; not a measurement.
{"formula": "CuHfSnS4", "space_group": "Imma", "property": "relaxed structure and formation energy", "method": {"name": "r²SCAN", "program": "dft", "known_error": "On compounds other than oxides and halides in our tests, it missed measured formation enthalpies by 0.06 eV per atom and volumes by 1.6% on average. Its competing phases and elements may have used any of our builds. Put on one zero, their energies agreed within 0.13 meV per atom in nine of ten, but about one magnetic run in fifty ended in another state."}, "notes": ["A learned potential took the relaxation's first steps, and DFT finished it. No distortion of lower symmetry was looked for, except any that an order of spins or orbitals brings, so the crystal may be unstable against one.", "The values with spin–orbit coupling rest on a further run, with no atom moved. All the others leave it out.", "The hull is built from a list of measured and predicted phases of these elements, in the same method. Most of those were relaxed by a learned potential and then loosely by DFT, which in a few left the potential's cell as it was.", "In our tests the cohesive energies of 22 transition metals missed by 0.4 eV per atom on average, and a compound carries its elements' errors in proportion.", "The states at the Fermi level are averaged over about 0.1 eV.", "A label such as S1 counts that element's sites, in the structure's order.", "The formation energy is relative to fcc Cu, hcp Hf, grey Sn and orthorhombic S₈.", "Our list of phases has no other structure of this formula, so none was compared."], "structure": {"cell": {"a": 7.352, "b": 7.432, "c": 10.743}, "sites": [["Cu", "4e", 0, 0.25, 0.6237], ["Hf", "4c", 0.25, 0.25, 0.25], ["Sn", "4a", 0, 0, 0], ["S", "8h", 0, 0.0085, 0.249], ["S", "8i", 0.2415, 0.25, 0.4856]], "relaxed_in": "r²SCAN", "before_relaxation": {"source": "a calculated one from the Alexandria database", "space_group": "Imma", "cell": {"a": 7.381, "b": 7.484, "c": 10.835}, "sites": [["Cu", "4e", 0, 0.25, 0.6231], ["Hf", "4c", 0.25, 0.25, 0.25], ["Sn", "4a", 0, 0, 0], ["S", "8h", 0, 0.0093, 0.2496], ["S", "8i", 0.2396, 0.25, 0.4844]]}}, "values": {"formation_energy_eV_per_atom": -0.978, "energy_above_hull_meV_per_atom": 61, "cohesive_energy_eV_per_atom": 4.6, "band_gap_eV": 0.0, "states_at_fermi_level_per_eV_per_atom": 0.26, "unenhanced_sommerfeld_coefficient_mJ_per_K2_per_mol_of_atoms": 0.62, "density_g_per_cm3": 5.53, "volume_Å3_per_atom": 20.97, "magnetic_order": "none", "formation_energy_with_spin_orbit_eV_per_atom": -0.974, "band_gap_with_spin_orbit_eV": 0.0, "states_at_fermi_level_with_spin_orbit_per_eV_per_atom": 0.26, "dimensions_of_bonding": 3, "is_polar": false, "nearest_neighbours_Å": {"Cu–S": 2.31, "Hf–S": 2.53, "Sn–S": 2.66}, "neighbours": {"Cu": "4 S (2 at 2.31 and 2 at 2.36 Å) [CuS₄ tetrahedron, angles 100 to 112°]", "Hf": "6 S (2 at 2.53 and 4 at 2.57 Å) [HfS₆ octahedron]", "Sn": "6 S (4 at 2.66 and 2 at 2.68 Å) [SnS₆ octahedron, angles 86 to 94°]", "S1": "1 Cu at 2.36 Å, 2 Hf at 2.57 Å and 1 Sn at 2.68 Å", "S2": "1 Cu at 2.31 Å, 1 Hf at 2.53 Å and 2 Sn at 2.66 Å"}, "shortest_distances_of_other_pairs_Å": {"Hf–Hf": 3.68, "Sn–Sn": 3.72, "Hf–Sn": 3.75}, "lowest_mixture_of_other_formulas": [{"formula": "HfSnS3", "space_group": "Pnma", "share_of_atoms": 0.476, "formation_energy_eV_per_atom": -1.292, "structure_is_from": "the Materials Project"}, {"formula": "Cu3SnS4", "space_group": "I-42m", "share_of_atoms": 0.381, "formation_energy_eV_per_atom": -0.435, "structure_is_from": "Alexandria"}, {"formula": "HfS2", "space_group": "P-3m1", "share_of_atoms": 0.143, "formation_energy_eV_per_atom": -1.804, "structure_is_from": "the Materials Project"}], "energy_above_that_mixture_meV_per_atom": 61}, "notes_on_the_results": {"notes": ["Through its 4 S, Cu shares corners with 6 Hf and 6 Sn. Through its 6 S, Hf shares edges with 2 Hf and 4 Sn, and corners with 6 Cu. Through its 6 S, Sn shares edges with 4 Hf and 2 Sn, and corners with 6 Cu.", "No lower state came from starting with parallel or opposed spins.", "Its electrons could fill whole bands, but these overlap the next by at least 1.20 eV."]}, "run_times": {"relaxation_and_ground_state": ["The learned potential PET-MAD, first guess at the structure, which DFT may not use (14 atoms): 15 s on 4 vCPUs (Intel Xeon).", "r²SCAN single point, 3 runs (14 atoms): from 23 s (5×5×5 k-mesh, light settings) to 26 s (128 k-points, light settings) on 4 vCPUs (Intel Xeon), summing to 74 s.", "r²SCAN single point, 9 runs: from 5 s (14 atoms, 5×5×5 k-mesh, spin-polarised, light settings) to 72 s (28 atoms, 64 k-points, spin-polarised, light settings) on 16 vCPUs, summing to 3.2 min.", "r²SCAN relaxation (14 atoms, 5×5×5 k-mesh, 5 steps): 24 s on 16 vCPUs (Intel Xeon).", "r²SCAN single point with band energies (14 atoms, 144 k-points, bands at 153 k-points): 15 s on 16 vCPUs (AMD EPYC).", "r²SCAN single point with density of states (14 atoms, 4×4×4 k-mesh, 8×8×8 k-mesh for the density of states): 15 s on 16 vCPUs (Intel Xeon).", "r²SCAN+SOC single point with density of states (14 atoms, 4×4×4 k-mesh, 8×8×8 k-mesh for the density of states): 22 s on 16 vCPUs (AMD EPYC).", "Together these used 77 vCPU-minutes."]}}